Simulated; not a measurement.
{"series": "Capture at the levels of Mg_Al–v_Al in α-Al₂O₃", "what_changes": "the charge", "about": "These values are gathered from the members' own records, and the series may have further members that aren't given here. A pair of members is compared in the methods that have both. The methods disagree on it if two put it in opposite orders, each by more than any stated margin, and it's otherwise too close to tell if one is within that margin. Signs are counted likewise. A percentage is null where the mean size is within the margin. Agreement between methods doesn't show that they're right.", "quantities": [{"quantity": "the level above the valence band, in eV", "methods_and_checks": ["DFT, in supercells of 120 to 224 sites, with the screened hybrid HSE06, r²SCAN with 1/ε∞ of exact exchange (DD-r²SCAN), the middle-range hybrid HISS and plain r²SCAN. Each has its own band edges and its own curves, along the line between the two charges' minima. A small v is a vacancy. HSE06's levels passed their lab check, missing 55 measured ones, mostly in Si, Ge and GaN, by 0.13 eV on average (10% of the gap), while HISS's and r²SCAN's failed it. HSE06's differences within a host missed by 0.14 eV, nearly their own mean size, its only three in oxides were about 0.4 eV too shallow, and no gate oxide or silicon nitride was checked."], "members": [{"member": "(+2/+1)", "note": "Its own record has further notes. It's outside the gap in r²SCAN. The search for starts, in HSE06 or r²SCAN, met a state well under its own lowest Mg_Al–v_Al(+2), at this charge or another, in which the host had rearranged further or another defect had formed. That state wasn't taken as a start. The search for starts, in HSE06 or r²SCAN, met a state well under its own lowest Mg_Al–v_Al(+1), at this charge or another, in which the host had rearranged further or another defect had formed. That state wasn't taken as a start.", "HSE06": 0.53, "DD-r²SCAN": 1.54, "HISS": 1.06, "r²SCAN": -0.28}, {"member": "(+1/0)", "note": "Its own record has further notes. The search for starts, in HSE06 or r²SCAN, met a state well under its own lowest Mg_Al–v_Al(+1), at this charge or another, in which the host had rearranged further or another defect had formed. That state wasn't taken as a start. The search for starts, in HSE06 or r²SCAN, met a state well under its own lowest Mg_Al–v_Al(0), at this charge or another, in which the host had rearranged further or another defect had formed. That state wasn't taken as a start.", "HSE06": 1.1, "DD-r²SCAN": 2.15, "HISS": 1.6, "r²SCAN": 0.46}, {"member": "(0/-1)", "note": "Its own record has further notes. The search for starts, in HSE06 or r²SCAN, met a state well under its own lowest Mg_Al–v_Al(0), at this charge or another, in which the host had rearranged further or another defect had formed. That state wasn't taken as a start.", "HSE06": 1.53, "DD-r²SCAN": 2.6, "HISS": 2.06, "r²SCAN": 0.87}, {"member": "(-1/-2)", "note": "Its own record has further notes.", "HSE06": 1.84, "DD-r²SCAN": 2.48, "HISS": 2.3, "r²SCAN": 0.75}, {"member": "(-2/-3)", "note": "Its own record has further notes.", "HSE06": 1.85, "DD-r²SCAN": 2.94, "HISS": 2.39, "r²SCAN": 1.23}], "agreement": {"margin": 0.03, "all methods": {"on_each_member's_sign": {"agree": 4}, "on_each_pair's_order": {"agree": 8}}, "DD-r²SCAN against HSE06": {"on_each_member's_sign": {"agree": 5, "disagree": 0}, "on_each_pair's_order": {"agree": 8}, "mean_difference": 0.972, "mean_absolute_difference_as_percent_of_the_mean_size": 70.9, "mean_absolute_difference_in_changes_between_members_as_percent_of_their_mean_size": 28.4}, "HISS against HSE06": {"on_each_member's_sign": {"agree": 5, "disagree": 0}, "on_each_pair's_order": {"agree": 9, "disagree": 0}, "mean_difference": 0.512, "mean_absolute_difference_as_percent_of_the_mean_size": 37.4, "mean_absolute_difference_in_changes_between_members_as_percent_of_their_mean_size": 5.6}, "r²SCAN against HSE06": {"on_each_member's_sign": {"agree": 4}, "on_each_pair's_order": {"agree": 8}, "mean_difference": -0.764, "mean_absolute_difference_as_percent_of_the_mean_size": 55.8, "mean_absolute_difference_in_changes_between_members_as_percent_of_their_mean_size": 32.8}}}, {"quantity": "the mean of the two charges' relaxation energies, in eV", "methods_and_checks": ["DFT, in supercells of 120 to 224 sites, with the screened hybrid HSE06, r²SCAN with 1/ε∞ of exact exchange (DD-r²SCAN), the middle-range hybrid HISS and plain r²SCAN. Each has its own band edges and its own curves, along the line between the two charges' minima. A small v is a vacancy. These missed their lab check: 20 in HSE06, mostly in GaN, were too large by 0.17 eV on average (53% of their mean), as an offset and not a factor, though changes within a host were good to 28%."], "members": [{"member": "(+2/+1)", "note": "Its own record has further notes. HSE06's and r²SCAN's rest on an extended curve. In HSE06, DD-r²SCAN, HISS and r²SCAN Mg_Al–v_Al(+1) changes its electronic state on the way to the conduction band, probably as its remaining hole hops to the carrier's atom.", "DD-r²SCAN": 1.68, "HISS": 1.69, "r²SCAN": 0.73}, {"member": "(+1/0)", "note": "Its own record has further notes. r²SCAN's rests on an extended curve.", "HSE06": 1.23, "DD-r²SCAN": 1.62, "HISS": 1.61, "r²SCAN": 0.8}, {"member": "(0/-1)", "note": "Its own record has further notes.", "HSE06": 1.21, "DD-r²SCAN": 1.61, "HISS": 1.6, "r²SCAN": 0.74}, {"member": "(-1/-2)", "note": "Its own record has further notes.", "HSE06": 3.1, "DD-r²SCAN": 3.46, "HISS": 3.7}, {"member": "(-2/-3)", "note": "Its own record has further notes. HSE06's rests on an extended curve.", "HSE06": 1.34, "DD-r²SCAN": 1.64, "HISS": 1.64, "r²SCAN": 0.6}]}, {"quantity": "the classical barrier to capturing a hole, in eV, where the level is in the gap and the curves give one under 2.5", "methods_and_checks": ["DFT, in supercells of 120 to 224 sites, with the screened hybrid HSE06, r²SCAN with 1/ε∞ of exact exchange (DD-r²SCAN), the middle-range hybrid HISS and plain r²SCAN. Each has its own band edges and its own curves, along the line between the two charges' minima. A small v is a vacancy. These missed their lab check: half of 16 in HSE06 were 0.12 to 2.3 eV where the measured activation energy is under 0.09, so a high one doesn't show that the real capture is slow."], "members": [{"member": "(+2/+1)", "note": "Its own record has further notes. DD-r²SCAN's and HISS's rest on an extended curve.", "DD-r²SCAN": 0.01, "HISS": 0.09}, {"member": "(+1/0)", "note": "Its own record has further notes. DD-r²SCAN's and r²SCAN's rest on an extended curve.", "HSE06": 0.0, "DD-r²SCAN": 0.07, "HISS": 0.0, "r²SCAN": 0.04}, {"member": "(0/-1)", "note": "Its own record has further notes. HSE06's, DD-r²SCAN's, HISS's and r²SCAN's rest on an extended curve.", "HSE06": 0.03, "HISS": 0.05, "r²SCAN": 0.02}, {"member": "(-1/-2)", "note": "Its own record has further notes. HSE06's and HISS's rest on an extended curve."}, {"member": "(-2/-3)", "note": "Its own record has further notes. HSE06's, DD-r²SCAN's, HISS's and r²SCAN's rest on an extended curve."}]}]}